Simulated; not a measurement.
{"formula": "C7H3N3O4", "space_group": "Pbcn", "property": "band gap", "method": {"name": "HSE06, without phonons or spin–orbit coupling, but for the values that name the coupling", "program": "dft", "known_error": ""}, "notes": ["HSE06's band edges were sought on its k-mesh, at points where the ground state's bands lie at or near their edges, and where its own levels pointed to a narrower gap. So a place that symmetry doesn't fix is usually taken from those bands, and is only rough.", "Coordinates of k are in the reciprocal axes of the conventional cell."], "structure": {"cell": {"a": 12.772, "b": 8.985, "c": 6.173}, "sites": [["C", "4c", 0, 0.0244, 0.25], ["C", "4c", 0, 0.5518, 0.25], ["C", "4c", 0, 0.8663, 0.25], ["C", "8d", 0.0916, 0.2168, 0.7191], ["C", "8d", 0.0931, 0.3707, 0.7237], ["H", "4c", 0, 0.4312, 0.25], ["H", "8d", 0.1668, 0.4277, 0.6991], ["O", "8d", 0.1864, 0.025, 0.5693], ["O", "8d", 0.2288, 0.2999, 0.2352], ["N", "4c", 0, 0.153, 0.25], ["N", "8d", 0.1905, 0.1415, 0.6721]], "relaxed_in": "r²SCAN+rVV10", "starting_structure": "a measured one from the Crystallography Open Database"}, "values": {"band_gap_eV": 3.36, "gap_type": "indirect", "valence_top_at": "zone-boundary point k = (0, 0.5, 0)", "conduction_bottom_at": "near k = (0, 0, 0.2)", "least_direct_gap_eV": 3.44, "least_direct_gap_at": "near k = (0, 0.47, 0)", "band_gap_with_spin_orbit_eV": 3.36}, "ground_state": {"method": "r²SCAN+rVV10", "program": "dft", "energy_above_hull_meV_per_atom": 638, "band_gap_eV": 2.57, "magnetic_order": "none"}, "notes_on_the_results": {"notes": ["Spin–orbit coupling doesn't change the gap in r²SCAN on this structure, and so is taken not to change HSE06's.", "The remaining notes are on the crystal's structure and ground state.", "Its volume ends 8% smaller than in the measured structure from which it began. The calculation leaves out thermal and zero-point expansion."]}, "run_times": {"this_property": ["HSE06 single point with band energies (68 atoms, 18 k-points, bands at 8 k-points): 49 s on 32 vCPUs (Intel Xeon).", "r²SCAN single point (68 atoms, 12 k-points): 33 s on 4 vCPUs (Intel Xeon).", "r²SCAN single point (68 atoms, 60 k-points): 28 s on 16 vCPUs (Intel Xeon).", "r²SCAN single point with band energies, 3 runs (68 atoms, 12 k-points): from 19 s (bands at 7 k-points) to 28 s (bands at 37 k-points) on 16 vCPUs (Intel Xeon), summing to 72 s.", "r²SCAN+SOC single point with band energies (68 atoms, 12 k-points, with a search for the band edges over many further k-points): 60 s on 16 vCPUs (Intel Xeon).", "Together these used 71 vCPU-minutes.", "Of these, the runs added for a study of the band edges with spin–orbit coupling (methods run: r²SCAN, r²SCAN+SOC) used 45 vCPU-minutes.", "A calculation may also rest on runs that weren't added for it."]}}